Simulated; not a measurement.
{"formula": "RbPdUS3", "space_group": "Cmcm", "property": "refractive index and optical absorption", "method": {"name": "r²SCAN+rVV10 by independent particles, moved to HSE06's gap, without excitons, local fields, phonons or spin–orbit coupling", "program": "dft", "known_error": "We have no test on magnets, and in our tests on 54 other crystals with direct gaps over 1.2 eV, it missed the refractive index measured below the gap by 3% on average."}, "notes": ["Spin–orbit coupling, which is left out, splits a partly filled f shell, and may change the gap and this spectrum markedly.", "The onsets share the error of HSE06's gap. We have no test on such magnets, and in our tests on four magnetic dioxides of actinides HSE06 missed the measured gap by 0.3 eV on average.", "The remaining notes are on the crystal's structure and ground state.", "A partly filled 5f shell has several states in r²SCAN, and a calculation can end in one that is up to 0.1 eV per atom above the lowest, with another gap and another ranking of the magnetic orders.", "The ground state's moments on uranium are the spins alone, without the orbital moments that spin–orbit coupling brings. The real moments on uranium, and their order, may be quite different, or they may vanish.", "r²SCAN puts the filled 5f levels of uranium too high and the empty ones too low, so the real gap may be much wider than r²SCAN's.", "With spin–orbit coupling a gap in r²SCAN+rVV10 is usually too narrow, so it needn't be nearer the real one than the gap without.", "r²SCAN+rVV10 can choose the wrong magnetic order, or give one to a crystal that really has none."], "caution": "Some of these results are doubtful; see the notes after them.", "values": {"refractive_index_at_long_wavelengths": 2.97, "electronic_permittivity": 8.79, "refractive_index_at_589_nm": 2.66, "refractive_index_at_589_nm_by_polarisation": {"along a": 2.31, "along b": 2.48, "along c": 3.26}, "birefringence_at_long_wavelengths": 0.966, "birefringence_at_589_nm": 0.947, "abbe_number": null, "onset_of_direct_absorption_at_1_per_μm_eV": 1.28, "onset_above_band_gap_eV": 0.19, "onset_of_direct_absorption_at_10_per_μm_eV": 1.37, "direct_absorption_at_589_nm_per_μm": 26, "efficiency_of_an_ideal_solar_cell_0.5_μm_thick_by_direct_absorption_percent": 26.5}, "structure": {"cell": {"a": 4.001, "b": 14.181, "c": 10.209}, "sites": [["Rb", "4c", 0, 0.2584, 0.25], ["Pd", "4c", 0, 0.5425, 0.25], ["U", "4a", 0, 0, 0], ["S", "4c", 0, 0.9446, 0.25], ["S", "8f", 0, 0.3771, 0.5431]], "relaxed_in": "r²SCAN+rVV10", "starting_structure": "a calculated one from the Alexandria database"}, "ground_state": {"method": "r²SCAN+rVV10", "program": "dft", "energy_above_hull_meV_per_atom": 0, "magnetic_order": "antiferromagnetic"}, "notes_on_the_results": {"notes": ["Every transition is moved up by 0.71 eV, which makes the least direct gap 1.28 eV, as in HSE06. The band gap in HSE06 is 1.09 eV, and without phonons nothing is absorbed between the two.", "The transition across r²SCAN+rVV10's least direct gap is forbidden or nearly so: its Kane energy 2|p|²/m is under 0.01 eV. No transition at that point up to 3.0 eV higher has a mean Kane energy of 1 eV. But absorption is strong just above that gap, so the transition across the least direct gap doesn't describe the edge.", "Some polarisation reaches 1 per μm at 1.28 eV, and at 1.53 eV all of them do, a spread of 0.25 eV. By axis, it is first reached at 1.28 eV along a, 1.52 eV along b and 1.28 eV along c.", "Up to 8 eV, the mean ε₂, smoothed by 0.1 eV, has peaks of 7.3 at 2.0 eV, 5.7 at 3.1 eV, 4.1 at 3.9 eV and 5.8 at 5.2 eV.", "Light of 589 nm lies above the direct gap, so the index there is the real part of a complex one, which we haven't tested and which can change fast with the wavelength. The mean index doesn't rise from 656 nm to 486, where it is 3.41 and 2.38, so it has no Abbe number.", "Sunlight (AM1.5G) offers 44.4 mA/cm² above the band gap of 1.09 eV, of which a film 500 nm thick on a mirror, with no reflection at its front, absorbs 36.3 by direct transitions. With only the radiative loss of a perfect absorber with that gap, a film's efficiency would be 26.5%. That is as uncertain as the absorption near the edge.", "The shift exceeds the gap that it corrects, so the strength of the absorption near the edge is uncertain. Where that absorption is strong, the index is uncertain too, even at long wavelengths. In a magnet one shift for all transitions is crude, and those within an ion's own shell, which colour many such crystals, are missing. With uranium, spin–orbit coupling could lower the edge by anything from almost nothing to about 1.2 eV, and no value from this spectrum is corrected for that. If p, d or f levels of uranium form a band edge, spin–orbit coupling mixes them, which can brighten a weak or forbidden transition, though not one that parity forbids, and can shrink the spread between polarisations. r²SCAN+rVV10 misplaces the f levels of uranium, so the transitions from or to them are unreliable."]}, "run_times": {"this_property": ["HSE06 single point with band energies, with its SCF unconverged, 2 runs (24 atoms, 12 k-points, bands at 9 k-points, spin-polarised): 3.4 to 4.0 min each on 16 vCPUs (Intel Xeon).", "PBEsol+U single point, 2 runs (24 atoms, 6 k-points, spin-polarised): 2.8 to 9.5 min each on 4 vCPUs (Intel Xeon).", "PBEsol+U search for the lowest filling of the orbitals (24 atoms, 6 k-points, spin-polarised, light settings): 20 min on 4 vCPUs (Intel Xeon).", "HSE06 single point with band energies (24 atoms, 12 k-points, bands at 9 k-points, spin-polarised): 20 min on 16 vCPUs (Intel Xeon).", "r²SCAN+rVV10 single point with independent-particle optics, 2 runs (24 atoms, 72 k-points, spin-polarised): 19 min (1 k-point for the optics, 104 empty bands) and 66 min (174 empty bands, k·p interpolation between the k-points) on 16 vCPUs (Intel Xeon).", "Together these used 32 vCPU-hours."]}}